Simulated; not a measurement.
{"formula": "BaCaNiF7", "space_group": "P2_1/c", "property": "refractive index and optical absorption", "method": {"name": "r²SCAN+U by independent particles, moved to HSE06's gap, without excitons, local fields, phonons or spin–orbit coupling", "program": "dft", "known_error": "We have no test on magnets, and in our tests on 54 other crystals with direct gaps over 1.2 eV, it missed the refractive index measured below the gap by 3% on average."}, "notes": ["The onsets share the error of HSE06's gap. In our tests on 44 magnetic insulators of 3d metals, HSE06 missed the measured gap, mostly an edge of absorption, by 0.7 eV on average, and was usually too wide.", "Coordinates of k are in the reciprocal axes of the conventional cell.", "The remaining notes are on the crystal's structure and ground state.", "In our tests on five chlorides and bromides, the gap in r²SCAN with a U was up to 1.5 eV too narrow. We have tested no fluoride, whose gap may be several eV too narrow.", "r²SCAN+U can choose the wrong magnetic order, or give one to a crystal that really has none."], "caution": "Some of these results are doubtful; see the notes after them.", "structure": {"cell": {"a": 5.556, "b": 10.859, "c": 9.206, "beta": 93.34}, "sites": [["Ba", "4e", 0.2237, 0.1565, 0.475], ["Ca", "4e", 0.2312, 0.575, 0.3677], ["Ni", "4e", 0.3064, 0.6584, 0.7017], ["F", "4e", 0.0256, 0.7429, 0.7839], ["F", "4e", 0.1247, 0.5227, 0.1433], ["F", "4e", 0.132, 0.5304, 0.613], ["F", "4e", 0.2347, 0.7448, 0.5407], ["F", "4e", 0.3878, 0.5639, 0.855], ["F", "4e", 0.4188, 0.1044, 0.9118], ["F", "4e", 0.5027, 0.7138, 0.2788]], "relaxed_in": "r²SCAN+U (U = 2.4 eV on Ni)", "starting_structure": "a calculated one from the Alexandria database"}, "values": {"refractive_index_at_long_wavelengths": 1.58, "electronic_permittivity": 2.5, "refractive_index_at_589_nm": 1.61, "refractive_index_at_589_nm_by_polarisation": {"at 21° from a": 1.54, "along b": 1.61, "at 24° from c": 1.66}, "birefringence_at_long_wavelengths": 0.105, "birefringence_at_589_nm": 0.121, "abbe_number": 31, "onset_of_direct_absorption_at_1_per_μm_eV": 3.39, "onset_above_band_gap_eV": 0.05, "onset_of_direct_absorption_at_10_per_μm_eV": 5.11, "direct_absorption_at_589_nm_per_μm": 0, "efficiency_of_an_ideal_solar_cell_0.5_μm_thick_by_direct_absorption_percent": 1.3}, "ground_state": {"method": "r²SCAN+U", "program": "dft", "energy_above_hull_meV_per_atom": 40, "magnetic_order": "antiferromagnetic", "kind_of_order_is_decided_in_this_method": false}, "notes_on_the_results": {"notes": ["Every transition is moved up by 1.84 eV, which makes the least direct gap 3.34 eV, as in HSE06. That is also its band gap, to within 0.02 eV.", "The transition across r²SCAN+U's least direct gap, at the zone-boundary point k = (0, 0.5, 0), is forbidden or nearly so: its Kane energy 2|p|²/m is under 0.01 eV. No transition at that point up to 3.0 eV higher has a mean Kane energy of 1 eV.", "Some polarisation reaches 1 per μm at 3.36 eV, and at 3.78 eV all of them do, a spread of 0.42 eV. The first polarisation lies along b and the last along b, 0° apart. In between, the strongest absorption falls back to 1.2 per μm, at 3.72 eV.", "Up to 10 eV, the mean ε₂, smoothed by 0.1 eV, has peaks of 0.48 at 4.5 eV, 0.88 at 5.5 eV, 2.1 at 6.7 eV and 1.2 at 8.5 eV.", "The shift exceeds the gap that it corrects, so the strength of the absorption near the edge is uncertain. Where that absorption is strong, the index is uncertain too, even at long wavelengths. In a magnet one shift for all transitions is crude, and those within an ion's own shell, which colour many such crystals, are missing.", "The remaining notes are on the crystal's structure and ground state.", "The magnetic order is undecided, since the lowest states are too close to rank with confidence."]}, "run_times": {"this_property": ["HSE06 single point with band energies (40 atoms, 16 k-points, bands at 6 k-points, spin-polarised): 2.8 min on 32 vCPUs (Intel Xeon).", "r²SCAN+U single point with independent-particle optics (40 atoms, 72 k-points, 353 bands, k·p interpolation between the k-points, spin-polarised): 5.0 min on 16 vCPUs (Intel Xeon).", "r²SCAN+U single point with independent-particle optics (40 atoms, 72 k-points, 1 k-point for the optics, 117 empty bands, spin-polarised): 11 min on 16 vCPUs (Intel Xeon).", "Together these used 5.7 vCPU-hours."]}}